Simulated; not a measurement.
{"formula": "CsKNp2O7", "space_group": "P4/mmm", "property": "magnetic ground state among collinear orders", "method": {"name": "r²SCAN+U (U = 1 eV on Np)", "program": "dft", "known_error": "Our tests don't give its error for the magnetic order of a compound of Np or Pu, and it can choose the wrong order, or give one to a crystal that really has none."}, "notes": ["The moments are spins alone, and a site's is that within a sphere whose radius is about 0.4 of its atom's shortest bond.", "A label such as O2 counts that element's sites, in the structure's order.", "The values with spin–orbit coupling rest on a further run, with no atom moved and the spins started along c. All the others leave it out. A small change in an actinide's spin doesn't show that the coupling matters little.", "The moments on neptunium are the spins alone, without the orbital moment, which opposes the spin and is usually as large or larger. The real moments on neptunium, and their order, may be quite different, or they may vanish.", "With spin–orbit coupling a gap in r²SCAN+U is usually too narrow, so it needn't be nearer the real one than the gap without."], "caution": "Some of these results are doubtful; see the notes after them.", "structure": {"cell": {"a": 4.229, "c": 10.778}, "sites": [["Cs", "1a", 0, 0, 0], ["K", "1b", 0, 0, 0.5], ["Np", "2h", 0.5, 0.5, 0.305], ["O", "1d", 0.5, 0.5, 0.5], ["O", "2h", 0.5, 0.5, 0.1329], ["O", "4i", 0, 0.5, 0.3149]], "relaxed_in": "r²SCAN+U (U = 1 eV on Np)", "starting_structure": "a calculated one from the Alexandria database"}, "values": {"magnetic_order": "antiferromagnetic", "kind_of_order_is_decided_in_this_method": true, "net_moment_μB_per_formula_unit": 0.0, "site_moments_μB": {"Np": [0.99, -0.99], "O2": [0.07, -0.07]}, "with_spin_orbit": {"sizes_of_spin_moments_μB": {"Np": 0.93}}, "without_it_on_the_same_k_points": {"sizes_of_spin_moments_μB": {"Np": 0.99}}, "list_of_orders": [{"order": "the ground state's order (spins opposed in all of the Np–Np pairs at 4.20 Å, all at 4.23 Å and all at 6.57 Å)", "energy_meV_per_magnetic_atom": -25}, {"order": "spins opposed in all of the Np–Np pairs at 4.20 Å, all at 4.23 Å and none at 6.57 Å", "energy_meV_per_magnetic_atom": -25}, {"order": "spins opposed in none of the Np–Np pairs at 4.20 Å, all at 4.23 Å and all at 6.57 Å", "energy_meV_per_magnetic_atom": -17.9}, {"order": "spins opposed in none of the Np–Np pairs at 4.20 Å, all at 4.23 Å and none at 6.57 Å", "energy_meV_per_magnetic_atom": -17.5}, {"order": "parallel spins", "energy_meV_per_magnetic_atom": 0}]}, "ground_state": {"method": "r²SCAN+U", "program": "dft", "energy_above_hull_meV_per_atom": 35}, "notes_on_the_results": {"notes": ["By their coarse meshes of k-points, the list's energies can be several meV off.", "Spins are opposed in all of the Np–Np pairs at 4.20 Å and in all at 4.23 Å. The spins form alternating (112) layers, 2.6 Å apart. The pairs that O bridges at over 140° are Np–O–Np at 4.20 Å (180°) and 4.23 Å (174°), all opposed.", "This is the lowest state found from 13 collinear starts. The list's distances and energies, per Np, are from rougher runs with fewer k-points, on the structure relaxed from parallel spins. With the full k-points, and relaxed only where that promised a gain, this state lies 25 meV per Np below parallel spins. Relaxing this order promised next to no gain, so its structure is the one to which the parallel start relaxed. The list leaves out further states, from −16.7 up.", "The electrons with a U may settle in several states, and this is the lowest that a search found in this cell."]}}